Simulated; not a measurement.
{"formula": "YAgGa6", "space_group": "P4/mmm", "property": "orbital make-up of the electronic states", "method": {"name": "r²SCAN, with Löwdin's projections of the states", "program": "our DFT code", "known_error": "In our tests on 61 crystals, our DFT code and VASP agreed within 0.05 eV on a centre and 1 point on a share nine times in ten, but another choice of orbitals often changes a share by 10 to 60% of itself, and typically moves a centre by 0.1 eV, or by 0.3 for an early metal's d and 0.7 for a metal's p."}, "notes": ["Our DFT code projects the states on free atoms' orbitals, made orthogonal by Löwdin's method, and our own script averages over energy, so counts and shares are approximate.", "A shell's centre is the mean energy of the middle 80% of its filled states, over all its element's atoms, and its marks are the means around their 10% and 90% points. Its count includes its share of the bonds, so a formally empty shell has one too.", "Energies are from the Fermi level, and states are counted down to −12 eV, or −17 for Y 4d, Ga 4s and Ga 4p. A shell may have gaps between its marks, so its centre is a mean and needn't be a level. Weight in a distant band can pull a mark far out, and the centre too.", "Densities of states are of both spins, and are converged to about 5%, except beside narrow peaks and in dips. Those at the Fermi level are averaged over about 0.1 eV, so beside a steep edge they take in its tail.", "The rest of the states lies in shells that aren't named, such as most elements' outer s, or in no orbital, as between the atoms. Most metals' empty p shells aren't projected on, so their neighbours' counts and shares take in part of that weight.", "The d shell of Y is wide enough to take in part of the neighbours' states, so its weight in the filled states and at the Fermi level can be too high."], "values": {"filled_shells": {"Y 4d": {"electrons_per_atom": 2.0, "centre_eV": -2.71, "lower_mark_eV": -7.5, "upper_mark_eV": -0.5}, "Ag 4d": {"electrons_per_atom": 9.6, "centre_eV": -6.25, "lower_mark_eV": -7.3, "upper_mark_eV": -4.8}, "Ga 4s": {"electrons_per_atom": 1.1, "centre_eV": -6.96, "lower_mark_eV": -10.3, "upper_mark_eV": -2.1}, "Ga 4p": {"electrons_per_atom": 2.2, "centre_eV": -3.95, "lower_mark_eV": -8.7, "upper_mark_eV": -1.0}}, "states_at_the_fermi_level_per_eV_per_atom": 0.17, "mean_states_per_eV_per_atom_in_ranges_from_the_fermi_level": {"−1.5 to 0 eV": 0.3, "−0.3 to 0 eV": 0.2, "0 to 0.3 eV": 0.2, "0 to 1.5 eV": 0.39}, "shares_at_the_fermi_level_percent": {"Ga 4p": 52, "Ga 4s": 22, "Y 4d": 20, "Ag 4d": 1, "the rest": 5}, "states_at_the_fermi_level_per_eV_per_atom_of_its_element": {"Y 4d": 0.27, "Ag 4d": 0.02, "Ga 4s": 0.05, "Ga 4p": 0.12}}, "structure": {"cell": {"a": 4.491, "c": 7.578}, "sites": [["Y", "1a", 0, 0, 0], ["Ag", "1b", 0, 0, 0.5], ["Ga", "2h", 0.5, 0.5, 0.157], ["Ga", "4i", 0, 0.5, 0.3212]], "relaxed_in": "r²SCAN", "starting_structure": "a calculated one from the Alexandria database"}, "ground_state": {"method": "r²SCAN", "program": "our DFT code", "energy_above_hull_meV_per_atom": 56, "magnetic_order": "none"}, "notes_on_the_results": {"notes": ["Within 1.5 eV of the Fermi level the density of states, per eV and atom and averaged over about 0.1 eV, is highest (0.67) at +1.30 eV. Within 1.5 eV of the Fermi level it is lowest (0.14) at −0.05 eV."]}, "run_times": {"this_property": ["Our DFT code, r²SCAN single point with density of states (8 atoms, 320 k-points, 2,025-point k-mesh for the density of states): 16 s on 16 vCPUs (AMD EPYC)."]}}